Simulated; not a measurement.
{"formula": "BiF5", "space_group": "I4/m", "property": "point defect", "of": {"defect": "W on Bi's site"}, "method": {"name": "r²SCAN+rVV10 supercell at one k-point, searched from several starting structures in PBEsol, relaxed in VASP, given its energies by single points in our DFT code, corrected for its size, and set against HSE06's band edges", "program": "VASP 6.6.1 for the supercells' structures, with our DFT code for their energies, our DFT code for the band edges and the permittivity, and pydefect 0.10.1 for the correction", "known_error": "Twenty donors' levels were 0.15 eV from measured ones on average, but the seven deeper than 0.1 eV were 0.4 off and the worst 1.4; formation energies were 0.5 eV off for Schottky and Frenkel pairs, nearly all in halides, and a like calculation of neutral oxygen vacancies was 0.8 eV off. All those tests but the oxygen vacancies' had VASP's energies for the supercells, and not our DFT code's. The cells weren't relaxed again in our DFT code, which would usually change the energies only slightly."}, "notes": ["Charges from +1 to −1 were calculated, in a supercell of 60 atoms whose images lie 9.9 Å apart. There, at one mean-value k-point, away from Γ, VASP relaxed ten defect structures with PBEsol, and then, with r²SCAN+rVV10, the best at each charge that the defect held. A relaxation stops, often at its first step in the second functional, once it is predicted to gain under 4 meV more in the first or 8 meV in the second, and that gain is counted. One that runs out of steps may have up to 50 meV left. The size correction (after Kumagai and Oba) uses a static permittivity of 4.3 to 12.9 by axis.", "Only the nearest neighbours are listed, so longer bonds may be left out. In such a compound of Bi, HSE06's gap may be too wide as well as too narrow, and the levels' depths err with it. The edges' error also passes into the formation energies of charged states, and of those with a shallow or localised carrier.", "Spin–orbit coupling is left out, though it is strong in the 5d shell of W, so any level or spin that involves that shell is less sure.", "The remaining notes are on the crystal's structure and ground state.", "The gap of a halide in r²SCAN+rVV10 is typically 25 to 35% too narrow, by our tests."], "caution": "Some of these results are doubtful; see the notes after them.", "values": {"host_band_gap_eV": 4.11, "stable_charges": [1, 0], "further_charges_may_be_stable": true, "transition_levels": [{"charges": "+1/0", "above_valence_band_eV": null, "below_conduction_band_eV": null}], "formation_energy_with_fermi_level_at_valence_band_top_eV": {"+1": -1.39, "0": null}, "formation_energy_with_fermi_level_in_mid_gap_eV": 0.67, "growth_for_these_energies": {"chemical_potentials_from_elements_at_0_K_eV": {"W": -16.75, "Bi": -8.89}, "in_equilibrium_with": ["solid BiF₃ from the Materials Project", "solid WF₆ from the Materials Project"]}, "unpaired_electrons": {"+1": 0, "0": 1}}, "structure": {"cell": {"a": 6.29, "c": 4.26}, "sites": [["Bi", "2a", 0, 0, 0], ["F", "2b", 0, 0, 0.5], ["F", "8h", 0.1019, 0.2955, 0]], "relaxed_in": "r²SCAN+rVV10", "starting_structure": "a measured one from the Crystallography Open Database"}, "ground_state": {"method": "r²SCAN+rVV10", "program": "our DFT code", "energy_above_hull_meV_per_atom": 0, "magnetic_order": "none"}, "notes_on_the_results": {"notes": ["Aligned by the mean electrostatic potential, HSE06's valence-band top lies 1.08 eV below r²SCAN+rVV10's, and its conduction-band bottom 0.39 eV above r²SCAN+rVV10's, whose gap is 2.65 eV with the supercell's settings. These values leave out spin–orbit coupling, which widens the ground state's gap by 0.04 eV. Unless it is said below, a deep level stays put while those edges move, so its depth changes by that edge's shift.", "The formation energies and levels are from single points in our DFT code with r²SCAN+rVV10, at the same k-point, on the structures that VASP relaxed: the perfect cell's and the defect's at a charge of +1, and also as the trapped electron distorts it. The elements' energies are our DFT code's too, as the chemical potentials are. The structures, the spins, the orbitals that decide which states count and the relaxation that follows a capture are VASP's. So are r²SCAN's own gap and band edges above.", "It isn't known whether the defect can turn negative.", "At a charge of +1, it has 6 F at 1.82 to 1.90 Å, where Bi had 6 F at 1.97 to 2.13 Å. At a charge of 0 the defect has the localised electron. 26% of its orbital is on one Bi, with 64% in all on four F nearby. The Bi's 6 bonds to F, of 1.98 to 2.39 Å, lengthen by between 0.09 and 0.17 Å.", "By these energies the crystal can't form from F₂ at 1000 K and 1 bar (−1.09 eV for F), so the growth that needs the least of that gas is taken, whether or not it is the best.", "The following capture's numbers are only for information, and aren't settled, since the energy of one of its two charges isn't. At a charge of 0 the defect can capture a hole from the valence-band top, which frees 2.87 eV. The atoms then move, by 3.8 amu^½ Å in mass-weighted distance, and give 1.10 eV to phonons, so the emission peaks at 1.77 eV. Of that relaxation, 0.34 eV is the correction for the cell's size, mostly for the ions' polarisation beyond it. The motion and its forces are only those within the cell. By the forces that set off that motion, the phonons' mean energy is 53 meV, and so the Huang–Rhys factor is 21. That makes the band 0.57 eV wide at half its height in the cold, and 0.65 eV at 300 K. The two states' parabolas cross 0.71 eV up, which is the classical barrier to capture without light. Any error in HSE06's gap passes into these energies.", "Where W has a partly filled d or f shell, its levels are less sure, since r²SCAN misplaces such a shell. At a charge of −1 the extra electrons spread widely from each of the search's usual starting structures that settled in PBEsol, whose conduction band lies too low. So four distorted starting structures were relaxed again at a k-point where that band lies 0.24 eV higher. None gave a settled structure with those electrons localised in the gap. A DX centre isn't ruled out.", "At a charge of 0 the electron is loosely trapped. In our tests such ones came out up to 1.1 eV deeper than in HSE06, so that charge's energy and levels aren't settled.", "These numbers aren't settled, and are only for information. With the Fermi level at the valence-band top, the formation energy came out at 1.48 eV at a charge of 0. A localised carrier's energy is from an orbital of the distorted cell without it, and moves with its band edge from r²SCAN to HSE06. Counted from the valence-band top, the runs put the level (+1/0) at 2.87 eV.", "With the Fermi level less than 1.39 eV above the valence-band top its energy is below zero, so it would form until it had pushed the Fermi level back.", "The remaining notes are on the crystal's structure and ground state.", "Its volume ends 8% smaller than in the measured structure from which it began. The calculation leaves out thermal and zero-point expansion.", "Learned potentials relaxed some other structures of this formula and put them higher, and DFT didn't calculate them, so one may still be lower."]}, "run_times": {"this_property": ["Our DFT code, r²SCAN single point, 2 runs (6 atoms): 6 s (108 k-points) and 7 s (500 k-points) on 4 vCPUs (AMD EPYC).", "Our DFT code, r²SCAN single point with band energies, 3 runs (6 atoms): from 6 s (108 k-points, bands at 16 k-points) to 7 s (7×7×7 k-mesh, bands at 4 k-points) on 4 vCPUs (AMD EPYC), summing to 20 s.", "Our DFT code, HSE06 single point with band energies (6 atoms, 6×6×6 k-mesh, bands at 1 k-point): 26 s on 16 vCPUs (AMD EPYC).", "Our DFT code, r²SCAN DFPT Γ-point phonons, permittivity and Born charges with their ground state (6 atoms, 108 k-points, further k-points of its own for the field's response): 26 s on 4 vCPUs (AMD EPYC).", "pydefect, finite-size charge corrections, 16 runs: 2 to 4 s each on 4 vCPUs (AMD EPYC), summing to 48 s.", "Our DFT code, r²SCAN+rVV10 single point, 3 runs (60 atoms, 1 k-point): from 36 s (charged cell) to 43 s on 4 vCPUs (Intel Xeon), summing to 2.0 min.", "Our DFT code, r²SCAN+rVV10 single point with band energies, 2 runs (6 atoms, 7×7×7 k-mesh): 12 s (bands at 4 k-points) and 12 s (bands at 20 k-points) on 4 vCPUs (Intel Xeon).", "Its runs, timed or not, include those on the perfect crystal, and any on an element, but not those behind its hull of competing phases."]}}